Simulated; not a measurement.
{"formula": "NaDyS2", "space_group": "R-3m", "property": "shifts of the vibrations at Γ with pressure", "method": {"name": "harmonic modes at Γ, from force constants by perturbation theory in r²SCAN, in cells with 2% less and more volume, with the shape and atoms relaxed", "program": "Our DFT code, with our own scripts for the modes and their slopes", "known_error": "In our tests on 14 insulators without moments, half of 62 measured slopes, all under 10 cm⁻¹ per GPa, were met within 0.4, and nine in ten within 1.1."}, "notes": ["A Grüneisen parameter is −d ln ν/d ln V, and a slope is that times the frequency over the bulk modulus, both at zero pressure and 0 K.", "In our tests, two codes' Grüneisen parameters differed by up to 0.15 for lines above 170 cm⁻¹, and mostly by up to 0.4 for those from 90 to 150, and none under 90 was compared. For a line near 90 cm⁻¹ that pressure softens fast, they were −5.9 and −4.4.", "Polar modes are taken at their transverse frequencies.", "Our tests of these vibrations against measurement had no crystal with a partly filled 4f shell in the core.", "The remaining notes are on the crystal's structure and ground state.", "Dy is calculated as trivalent, with its 4f electrons held in the core, so their moment and levels are left out. Its PAW file is pslibrary's, regenerated with an added f projector that was set by agreement with VASP.", "The gap in r²SCAN is usually too narrow, but the 4f levels that are left out, above all Pr's and Tb's, can really lie inside a wide gap, and make the real one narrower still."], "caution": "The crystal's structure or ground state is in some doubt; see the notes after the results.", "values": {"highest_mode_slope_cm-1_per_GPa": 4.8, "highest_mode_gruneisen_parameter": 0.84, "least_gruneisen_parameter_of_modes_from_50_cm-1": 0.66, "modes": [{"frequency_cm-1": 120, "symmetry": "Eu", "allowed_in": "infrared", "gruneisen_parameter": 2.7, "slope_cm-1_per_GPa": 6.7, "kinetic_energy_and_motion": "Na 75%, Dy 21%"}, {"frequency_cm-1": 184, "symmetry": "A2u", "allowed_in": "infrared", "gruneisen_parameter": 2.92, "slope_cm-1_per_GPa": 11.0, "kinetic_energy_and_motion": "Na 86%; stretches Na–S"}, {"frequency_cm-1": 186, "symmetry": "Eu", "allowed_in": "infrared", "gruneisen_parameter": 2.13, "slope_cm-1_per_GPa": 8.2, "kinetic_energy_and_motion": "S 70%, Na 16%; stretches Dy–S and Na–S"}, {"frequency_cm-1": 220, "symmetry": "Eg", "allowed_in": "Raman", "gruneisen_parameter": 1.15, "slope_cm-1_per_GPa": 5.2, "kinetic_energy_and_motion": "S 100%; stretches Dy–S"}, {"frequency_cm-1": 242, "symmetry": "A2u", "allowed_in": "infrared", "gruneisen_parameter": 0.66, "slope_cm-1_per_GPa": 3.3, "kinetic_energy_and_motion": "S 62%, Dy 33%; stretches Dy–S"}, {"frequency_cm-1": 281, "symmetry": "A1g", "allowed_in": "Raman", "gruneisen_parameter": 0.84, "slope_cm-1_per_GPa": 4.8, "kinetic_energy_and_motion": "S 100%"}], "bulk_modulus_GPa": 49, "percent_change_of_axes_for_1_percent_of_volume": {"a": 0.25, "c": 0.5}}, "structure": {"cell": {"a": 3.969, "c": 19.847}, "sites": [["Na", "3a", 0, 0, 0], ["Dy", "3b", 0, 0, 0.5], ["S", "6c", 0, 0, 0.2427]], "relaxed_in": "r²SCAN", "starting_structure": "a calculated one from the Materials Project"}, "ground_state": {"method": "r²SCAN", "program": "our DFT code", "energy_above_hull_meV_per_atom": 0, "magnetic_order_without_4f_moments": "none"}, "notes_on_the_results": {"notes": ["A separate calculation of its harmonic spectrum, by frozen waves, found no imaginary mode at its own wavevectors.", "The remaining notes are on the crystal's structure and ground state.", "Learned potentials relaxed some other structures of this formula and put them higher, and DFT didn't calculate them, so one may still be lower."]}, "run_times": {"this_property": ["Our DFT code, r²SCAN relaxation in a fixed cell, 5 runs (4 atoms, 500 k-points): from 9 s (2 steps) to 12 s (3 steps) on 4 vCPUs (AMD EPYC), summing to 52 s.", "Our DFT code, r²SCAN DFPT Γ-point phonons with their ground state, 3 runs (4 atoms, 108 k-points): 47 to 48 s each on 4 vCPUs (Intel Xeon), summing to 2.4 min.", "Together these used 13 vCPU-minutes."]}}